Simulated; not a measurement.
{"formula": "K2CdBrCl3", "space_group": "Immm", "property": "band gap", "method": {"name": "HSE06, without phonons or spin–orbit coupling, but for the values that name the coupling", "program": "dft"}, "notes": ["Coordinates of k are in the reciprocal axes of the conventional cell."], "structure": {"cell": {"a": 5.19, "b": 5.398, "c": 15.529}, "sites": [["K", "4i", 0, 0, 0.3605], ["Cd", "2a", 0, 0, 0], ["Br", "2d", 0.5, 0, 0.5], ["Cl", "2b", 0, 0.5, 0.5], ["Cl", "4i", 0, 0, 0.1663]], "relaxed_in": "r²SCAN+rVV10", "starting_structure": "a calculated one from the Alexandria database"}, "values": {"band_gap_eV": 4.21, "gap_type": "indirect", "valence_top_at": "zone-boundary point k = (0.5, 0.5, 0)", "conduction_bottom_at": "Γ", "least_direct_gap_eV": 4.8, "least_direct_gap_at": "Γ", "band_gap_with_spin_orbit_eV": 4.18}, "ground_state": {"method": "r²SCAN+rVV10", "program": "dft", "energy_above_hull_meV_per_atom": 72, "band_gap_eV": 3.57, "magnetic_order": "none"}, "notes_on_the_results": {"notes": ["The gap with spin–orbit coupling is HSE06's, less the 0.03 eV that the coupling takes from the gap in r²SCAN on this structure."], "on_the_method": {"known_error": "In our tests on ten ionic halides to which it gave 4 to 6 eV, HSE06 was 1.1 to 2.6 eV narrower than the measured band gap."}}, "run_times": {"this_property": ["HSE06 single point with band energies (7 atoms, 32 k-points, bands at 3 k-points): 15 s on 16 vCPUs (Intel Xeon).", "r²SCAN single point, 2 runs (7 atoms): 8 s (72 k-points) and 15 s (200 k-points) on 4 vCPUs (Intel Xeon).", "r²SCAN single point with band energies, 3 runs (7 atoms, 72 k-points): from 13 s (bands at 15 k-points) to 16 s (bands at 63 k-points) on 4 vCPUs (Intel Xeon), summing to 43 s.", "r²SCAN+SOC single point with band energies (7 atoms, 72 k-points, with a search for the band edges over many further k-points): 10 s on 16 vCPUs (Intel Xeon).", "Together these used 11 vCPU-minutes.", "Of these, the runs added for a study of the band edges with spin–orbit coupling (methods run: r²SCAN, r²SCAN+SOC) used 7.1 vCPU-minutes.", "A calculation may also rest on runs that weren't added for it."]}}